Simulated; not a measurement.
{"formula": "Sr5Al2F16", "space_group": "Ccce", "property": "phonon spectrum", "method": {"name": "harmonic phonons by finite displacements in r²SCAN", "program": "Our DFT code for the forces and phonopy 4.13 for the interpolation, with our own scripts for the force constants and sums", "known_error": "In our tests of r²SCAN, 11 of 136 crystals with a measured structure had an imaginary mode, and in 7 crystals whose lowest mode was at 20i to 73i cm⁻¹, VASP's lay within 9 cm⁻¹ of it."}, "notes": ["The force constants are from frozen waves at 6 distinct wavevectors, on a superlattice that is at least 14 Å across.", "The LO–TO splitting is from Born charges and ε∞ found by perturbation theory in our DFT code with r²SCAN.", "The optical frequencies at Γ are without the shift of the longitudinal modes.", "The zone's boundary is listed only where a wave doubles the cell.", "The dispersion's lines are in the reciprocal axes of the conventional cell, and run from Γ up to the wave that doubles the primitive cell. A point with * is interpolated, which is least sure for the lowest branches, and can make a real mode imaginary. At ζ = 0 the longitudinal modes have their shift for that direction. Only the lowest and the highest modes are listed, and … stands for the rest.", "A negative frequency is an imaginary one.", "Wavevectors q are in the reciprocal axes of the conventional cell. After ≡ comes the shortest equivalent one.", "The remaining notes are on the crystal's structure and ground state.", "The gap of a halide in r²SCAN is typically 25 to 35% too narrow, by our tests."], "caution": "Some of these results are doubtful; see the notes after them.", "structure": {"origin_choice": 2, "cell": {"a": 7.457, "b": 12.487, "c": 14.084}, "sites": [["Sr", "4a", 0, 0.25, 0.25], ["Sr", "8g", 0, 0.25, 0.5332], ["Sr", "8h", 0.25, 0, 0.1221], ["Al", "8h", 0.25, 0, 0.3711], ["F", "16i", 0.0494, 0.0838, 0.8715], ["F", "16i", 0.1479, 0.081, 0.4623], ["F", "16i", 0.164, 0.0841, 0.2792], ["F", "16i", 0.1907, 0.1979, 0.1038]], "relaxed_in": "r²SCAN", "starting_structure": "a measured one from the Crystallography Open Database"}, "values": {"has_imaginary_modes": true, "most_imaginary_frequency_cm-1": -18, "most_imaginary_at": "Γ", "highest_frequency_cm-1": 685, "optical_frequencies_at_gamma_cm-1": [-18, 32, 44, 56, 56, 73, 80, 80, 81, 86, 87, 96, 101, 101, 103, 106, 106, 106, 115, 122, 122, 125, 126, 128, 131, 137, 139, 139, 141, 142, 143, 148, 151, 152, 156, 158, 168, 168, 169, 170, 174, 175, 182, 184, 186, 190, 193, 196, 196, 197, 201, 201, 203, 205, 207, 208, 211, 211, 213, 224, 225, 226, 231, 231, 233, 235, 236, 238, 241, 244, 246, 248, 250, 257, 258, 258, 263, 267, 269, 272, 272, 273, 283, 284, 293, 294, 300, 304, 313, 324, 332, 337, 341, 341, 353, 356, 356, 366, 369, 381, 389, 393, 400, 400, 400, 402, 402, 406, 411, 412, 425, 428, 428, 429, 432, 437, 441, 443, 446, 545, 549, 553, 557, 563, 569, 573, 574, 607, 609, 624, 624, 625, 656, 672, 674], "highest_longitudinal_frequency_at_gamma_cm-1": 685, "frequencies_at_zone_boundary_cm-1": {"q = (0, 0, 1/2)": [11, 11, 30, 30, 35, 35, 62, 62, 64, 64, 83, 83, 91, 91, 100, 100, 103, 103, 106, 106, 113, 113, 118, 118, 120, 120, 126, 126, 131, 131, 143, 143, 144, 144, 147, 147, 154, 154, 166, 166, 171, 171, 177, 177, 185, 185, 188, 188, 193, 193, 196, 196, 198, 198, 203, 203, 206, 206, 212, 212, 213, 213, 224, 224, 229, 229, 233, 233, 234, 234, 243, 243, 243, 243, 254, 254, 258, 258, 265, 265, 273, 273, 274, 274, 280, 280, 293, 293, 306, 306, 308, 308, 329, 329, 340, 340, 344, 344, 362, 362, 365, 365, 384, 384, 398, 398, 401, 401, 402, 402, 409, 409, 421, 421, 426, 426, 433, 433, 442, 442, 444, 444, 547, 547, 555, 555, 567, 567, 573, 573, 609, 609, 624, 624, 662, 662, 682, 682], "q = (1/2, 1/2, 1/2)": [13, 13, 43, 43, 61, 61, 71, 71, 77, 77, 79, 79, 90, 90, 93, 93, 104, 104, 110, 110, 112, 112, 114, 114, 126, 126, 134, 134, 137, 137, 143, 143, 146, 146, 155, 155, 160, 160, 166, 166, 173, 173, 176, 176, 178, 178, 182, 182, 187, 187, 197, 197, 202, 202, 208, 208, 211, 211, 213, 213, 216, 216, 222, 222, 228, 228, 234, 234, 241, 241, 244, 244, 248, 248, 255, 255, 258, 258, 263, 263, 266, 266, 274, 274, 278, 278, 286, 286, 294, 294, 320, 320, 325, 325, 337, 337, 344, 344, 353, 353, 356, 356, 388, 388, 390, 390, 399, 399, 404, 404, 411, 411, 414, 414, 426, 426, 430, 430, 440, 440, 457, 457, 558, 558, 562, 562, 573, 573, 586, 586, 614, 614, 624, 624, 647, 647, 666, 666], "q = (1, 0, 0) ≡ (0, 1, 0)": [15, 43, 59, 66, 68, 71, 77, 77, 79, 86, 87, 88, 88, 89, 95, 97, 99, 100, 107, 107, 113, 115, 119, 124, 126, 129, 130, 131, 134, 143, 143, 146, 148, 148, 150, 151, 158, 158, 158, 163, 165, 167, 171, 174, 177, 178, 179, 180, 183, 190, 193, 197, 198, 200, 201, 201, 204, 204, 206, 208, 209, 211, 212, 222, 222, 230, 238, 238, 239, 242, 245, 246, 247, 248, 253, 255, 258, 260, 261, 262, 264, 268, 274, 275, 279, 283, 284, 288, 300, 304, 310, 323, 324, 331, 335, 337, 337, 342, 348, 350, 369, 374, 381, 389, 390, 396, 399, 400, 402, 409, 412, 412, 415, 424, 427, 429, 429, 433, 442, 444, 451, 464, 554, 558, 562, 567, 567, 573, 574, 575, 612, 622, 624, 642, 643, 645, 648, 680], "q = (1/2, 1/2, 0)": [17, 17, 42, 42, 59, 59, 68, 68, 70, 70, 82, 82, 89, 89, 95, 95, 100, 100, 103, 103, 115, 115, 121, 121, 130, 130, 137, 137, 142, 142, 142, 142, 150, 150, 153, 153, 158, 158, 162, 162, 166, 166, 177, 177, 180, 180, 181, 181, 189, 189, 199, 199, 201, 201, 205, 205, 209, 209, 213, 213, 217, 217, 222, 222, 232, 232, 234, 234, 241, 241, 242, 242, 248, 248, 253, 253, 258, 258, 260, 260, 269, 269, 274, 274, 276, 276, 287, 287, 294, 294, 320, 320, 325, 325, 337, 337, 343, 343, 352, 352, 359, 359, 385, 385, 394, 394, 397, 397, 408, 408, 410, 410, 415, 415, 422, 422, 430, 430, 441, 441, 458, 458, 555, 555, 568, 568, 571, 571, 585, 585, 615, 615, 632, 632, 638, 638, 668, 668], "q = (1, 0, 1/2) ≡ (0, 1, 1/2)": [32, 32, 64, 64, 73, 73, 81, 81, 83, 83, 89, 89, 91, 91, 98, 98, 104, 104, 104, 104, 108, 108, 112, 112, 127, 127, 130, 130, 137, 137, 140, 140, 148, 148, 154, 154, 157, 157, 162, 162, 167, 167, 172, 172, 174, 174, 183, 183, 187, 187, 197, 197, 201, 201, 203, 203, 205, 205, 207, 207, 208, 208, 211, 211, 227, 227, 237, 237, 240, 240, 246, 246, 251, 251, 256, 256, 256, 256, 263, 263, 267, 267, 270, 270, 277, 277, 296, 296, 300, 300, 314, 314, 332, 332, 333, 333, 340, 340, 354, 354, 363, 363, 383, 383, 395, 395, 400, 400, 403, 403, 416, 416, 419, 419, 427, 427, 435, 435, 439, 439, 459, 459, 557, 557, 565, 565, 569, 569, 574, 574, 618, 618, 632, 632, 644, 644, 665, 665]}, "dispersion_cm-1": {"(ζ, 0, 0)": {"ζ = 0": [-18, 0, 0, 0, 32, 44, 56, 58, 73, 80, 81, 83, 87, 96, 96, 101, 101, 103, "…", 625, 644, 656, 672, 674], "ζ = 1/2*": [29, 30, 36, 38, 50, 55, 60, 66, 67, 78, 87, 90, 91, 92, 96, "…", 633, 636, 649, 662, 666], "ζ = 1": [15, 43, 59, 66, 68, 71, 77, 77, 79, 85, 87, 88, 88, 89, 95, "…", 642, 643, 645, 648, 680]}, "(0, ζ, 0)": {"ζ = 0": [-18, 0, 0, 0, 32, 45, 56, 56, 73, 80, 80, 81, 86, 87, 96, 101, 103, "…", 625, 656, 672, 674, 679], "ζ = 1/2*": [14, 38, 39, 40, 55, 69, 71, 74, 78, 78, 81, 81, 84, 87, 90, "…", 632, 649, 659, 664, 680], "ζ = 1": [15, 43, 59, 66, 68, 71, 77, 77, 79, 85, 87, 88, 88, 89, 95, "…", 642, 643, 645, 648, 680]}, "(0, 0, ζ)": {"ζ = 0": [-18, 0, 0, 0, 32, 44, 56, 56, 73, 80, 80, 81, 86, 87, 96, 101, 103, "…", 625, 656, 672, 674, 685], "ζ = 1/4*": [-14, 12, 18, 29, 32, 40, 48, 59, 70, 81, 83, 85, 86, 88, 93, "…", 625, 658, 667, 678, 685], "ζ = 1/2": [11, 11, 30, 30, 35, 35, 62, 62, 64, 64, 83, 83, 91, 91, 100, 100, 103, 103, 106, 106, 113, 113, 118, 118, 120, 120, 126, 126, 131, 131, "…", 573, 573, 609, 609, 624, 624, 662, 662, 682, 682]}}, "density_of_states": {"bin_width_cm-1": 40, "percent_of_modes": [2, 5, 10, 10, 11, 12, 11, 5, 7, 5, 9, 2, 0, 2, 4, 3, 3, 0], "percent_imaginary": "<0.1"}, "mean_frequency_cm-1": null, "zero_point_energy_meV_per_atom": null, "vibrational_entropy_J_per_K_mol_atoms": null, "isochoric_heat_capacity_J_per_K_mol_atoms": null}, "ground_state": {"method": "r²SCAN", "program": "our DFT code", "energy_above_hull_meV_per_atom": 0, "magnetic_order": "none"}, "notes_on_the_results": {"notes": ["There are imaginary modes at 1 of the 6 wavevectors that were calculated. The lowest calculated mode is 18i cm⁻¹ at Γ. It has 85% of its kinetic energy on F and 14% on Sr. F moves furthest. So the crystal would probably distort at 0 K, unless zero-point motion prevents it. Heat can make such a structure stable, which harmonic phonons can't show.", "The sums over the modes don't count as values, since they need every mode to be real. With every imaginary mode taken as a real one of the same size, the sums over the zone give a mean frequency of 274 cm⁻¹, a zero-point energy of 50.9 meV per atom, and at 298 K an entropy of 25.1 and a heat capacity of 21.1 J/(K·mol of atoms). The lowest gap in the spectrum runs from 374 to 381 cm⁻¹."]}, "run_times": {"this_property": ["Our DFT code, r²SCAN single point (46 atoms, 24 k-points): 61 s on 4 vCPUs (AMD EPYC).", "Our DFT code, r²SCAN single point, 163 runs: from 22 s (46 atoms, 24 k-points) to 83 s (92 atoms, 12 k-points) on 16 vCPUs (AMD EPYC), summing to 2.1 h.", "Our DFT code, r²SCAN DFPT permittivity and Born charges with their ground state (46 atoms, 18 k-points, further k-points of its own for the field's response): 32 s on 16 vCPUs (AMD EPYC).", "phonopy, phonon spectrum and thermal properties from given force constants (46 atoms): 14 s on 4 vCPUs (AMD EPYC).", "phonopy, phonon density of states from given force constants (46 atoms): 5 s on 4 vCPUs (AMD EPYC).", "phonopy, phonon dispersion from given force constants (46 atoms): 3 s on 4 vCPUs (Intel Xeon).", "Together these used 35 vCPU-hours."]}}